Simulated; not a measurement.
{"formula": "C17H12FNO3", "space_group": "P2_1", "property": "refractive index and optical absorption", "method": {"name": "r²SCAN+rVV10 by independent particles, moved to HSE06's gap, without excitons, local fields, phonons or spin–orbit coupling", "program": "dft", "known_error": "In our tests on three crystals of molecules or rare-gas atoms the refractive index was 6 to 9% too high, partly because their relaxed cells are denser than the measured ones."}, "notes": ["Local fields, which are strong in a molecule or a molecular ion, would lower the index most along its bonds, and can halve the birefringence, though they hardly changed a carbonate's.", "The onsets rest on HSE06's gap, which is too narrow in such crystals, and leave out excitons, which lower a real edge and so take back much of that error, or reverse it. In our two tests, that gap lay 0.3 and 0.4 eV above the measured edge of absorption.", "The remaining notes are on the crystal's structure and ground state.", "In a crystal of molecules, the gap in r²SCAN+rVV10 was typically 35 to 45% narrower than by G₀W₀ in our tests."], "structure": {"cell": {"a": 3.678, "b": 19.624, "c": 8.827, "beta": 91.51}, "sites": [["C", "2a", 0.0282, 0, 0.3055], ["C", "2a", 0.0155, 0.5091, 0.8492], ["C", "2a", 0.0924, 0.957, 0.056], ["C", "2a", 0.1757, 0.9415, 0.3688], ["C", "2a", 0.242, 0.8968, 0.1149], ["C", "2a", 0.2065, 0.2739, 0.4621], ["C", "2a", 0.2195, 0.2046, 0.4209], ["C", "2a", 0.282, 0.8899, 0.2721], ["C", "2a", 0.3362, 0.7732, 0.0652], ["C", "2a", 0.3537, 0.8415, 0.0131], ["C", "2a", 0.3112, 0.3239, 0.3637], ["C", "2a", 0.3363, 0.1863, 0.2803], ["C", "2a", 0.4369, 0.7225, 0.9696], ["C", "2a", 0.4081, 0.0334, 0.7127], ["C", "2a", 0.4351, 0.3071, 0.2182], ["C", "2a", 0.4434, 0.2367, 0.1771], ["C", "2a", 0.4472, 0.1318, 0.8604], ["H", "2a", 0.0523, 0.9616, 0.9347], ["H", "2a", 0.1392, 0.5553, 0.8935], ["H", "2a", 0.1098, 0.2874, 0.5732], ["H", "2a", 0.1358, 0.1663, 0.5008], ["H", "2a", 0.2059, 0.9364, 0.4907], ["H", "2a", 0.1143, 0.039, 0.7062], ["H", "2a", 0.2319, 0.7609, 0.1751], ["H", "2a", 0.2985, 0.3774, 0.3943], ["H", "2a", 0.405, 0.8445, 0.3205], ["H", "2a", 0.3481, 0.1332, 0.2474], ["H", "2a", 0.4739, 0.5549, 0.3887], ["H", "2a", 0.4829, 0.9801, 0.729], ["O", "2a", 0.2496, 0.1635, 0.7757], ["O", "2a", 0.4024, 0.6543, 0.0072], ["O", "2a", 0.4476, 0.5676, 0.1542], ["N", "2a", 0.4623, 0.8579, 0.876], ["F", "2a", 0.0816, 0.5503, 0.601]], "relaxed_in": "r²SCAN+rVV10", "starting_structure": "a measured one from the Crystallography Open Database"}, "values": {"refractive_index_at_long_wavelengths": 1.85, "electronic_permittivity": 3.44, "refractive_index_at_589_nm": 1.94, "refractive_index_at_589_nm_by_polarisation": {"at 17° from a": 1.6, "along b": 2.01, "at 15° from c": 2.15}, "birefringence_at_long_wavelengths": 0.46, "birefringence_at_589_nm": 0.559, "abbe_number": 13, "onset_of_direct_absorption_at_1_per_μm_eV": 3.71, "onset_above_band_gap_eV": 0.07, "onset_of_direct_absorption_at_10_per_μm_eV": 3.73, "direct_absorption_at_589_nm_per_μm": 0, "efficiency_of_an_ideal_solar_cell_0.5_μm_thick_by_direct_absorption_percent": 0.5}, "ground_state": {"method": "r²SCAN+rVV10", "program": "dft", "energy_above_hull_meV_per_atom": 254, "magnetic_order": "none"}, "notes_on_the_results": {"notes": ["Every transition is moved up by 0.67 eV, which makes the least direct gap 3.71 eV, as in HSE06. The band gap in HSE06 is 3.63 eV, and without phonons nothing is absorbed between the two.", "The transition across r²SCAN+rVV10's least direct gap, at Γ, is weak: its Kane energy 2|p|²/m is 0.53 eV, as a mean over polarisations. Several states lie at each end, and the Kane energy is summed over those at one end. The first transition at that point whose mean Kane energy is 1 eV or more lies 0.39 eV higher. But absorption is strong just above that gap, so the transition across the least direct gap doesn't describe the edge.", "Some polarisation reaches 1 per μm at 3.71 eV, and at 4.00 eV all of them do, a spread of 0.29 eV. The first polarisation lies at 26° from c and the last at 16° from a, 78° apart.", "Up to 11 eV, the mean ε₂, smoothed by 0.1 eV, has 6 peaks, of which the lowest in energy and the most prominent are 4.5 at 4.1 eV, 5.8 at 4.7 eV, 3.2 at 5.1 eV and 3.5 at 5.9 eV.", "The remaining notes are on the crystal's structure and ground state.", "Its volume ends 7% smaller than in the measured structure from which it began. The calculation leaves out thermal and zero-point expansion."]}, "run_times": {"this_property": ["HSE06 single point with band energies (68 atoms, 18 k-points, bands at 6 k-points): 64 s on 32 vCPUs (Intel Xeon).", "r²SCAN+rVV10 single point with independent-particle optics (68 atoms, 24 k-points, 12-point k-mesh for the optics, 268 bands, k·p interpolation between the k-points): 72 s on 16 vCPUs (Intel Xeon).", "r²SCAN+rVV10 single point with independent-particle optics (68 atoms, 24 k-points, 1 k-point for the optics, 94 empty bands): 24 s on 16 vCPUs (AMD EPYC).", "Together these used 60 vCPU-minutes."]}}